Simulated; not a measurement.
{"formula": "SrTe", "space_group": "Fm-3m", "property": "relaxed structure and ground state", "method": {"name": "B3LYP", "program": "dft", "in_general": "The crystal is relaxed with density functional theory in a plane-wave PAW code, using B3LYP, a hybrid functional that was fitted to molecules, with a fifth of exact exchange, with spin. DFT starts from a learned potential's guess (PET-MAD or PET-OMat) where that lies near the starting structure, and from the starting structure too where the guess goes far. A few collinear magnetic orders are tried wherever a moment survives, and the relaxation keeps the starting symmetry unless such an order lowers it. All this is at 0 K, for perfectly ordered crystals, without zero-point energy, spin–orbit coupling, a Hubbard U or long-range dispersion forces. Here r²SCAN relaxes each crystal first and searches its magnetic orders. B3LYP then relaxes it again on a coarser k-mesh, and its energy is corrected to the usual mesh by the change that r²SCAN shows between the two. In HSE06, where we tested it, that leaves an error of about 2 meV per atom in an insulator, and up to 20 in a metal. Where both functionals give a crystal no moments and a gap of over 0.15 eV, and r²SCAN shows that the coarser mesh displaces its structure, that is corrected in the same way.", "caveats": ["Spin–orbit coupling, which is left out, may narrow this gap. In our tests on 257 tellurides, pooled over methods from PBE and r²SCAN to hybrids and G₀W₀, it took 0.2 eV off the gap in the median, and up to 0.6."]}, "structure": {"cell": {"a": 6.792}, "sites": [["Sr", "4a", 0, 0, 0], ["Te", "4b", 0.5, 0.5, 0.5]], "relaxed_in": "B3LYP", "starting_structure": "a calculated one from the Materials Project", "before_relaxation": {"space_group": "Fm-3m", "cell": {"a": 6.712}, "sites": [["Sr", "4a", 0, 0, 0], ["Te", "4b", 0.5, 0.5, 0.5]]}}, "values": {"volume_Å3_per_atom": 39.17, "density_g_per_cm3": 4.56, "formation_energy_eV_per_atom": -2.055, "band_gap_eV": 3.11, "least_direct_gap_eV": 3.86, "magnetic_order": "none"}, "notes_on_the_results": {"notes": ["Relaxed SrTe: space group Fm-3m, 2 atoms in the primitive cell, 39.17 Å³ per atom, 4.56 g/cm³", "Neighbours: Sr has 6 Te at 3.40 Å [SrTe₆ octahedron]. Te has 6 Sr at 3.40 Å.", "Formation energy: −2.055 eV per atom, from fcc Sr (space group Fm-3m) and trigonal Te (space group P3_121).", "Magnetism: no moments.", "r²SCAN had relaxed the crystal to 37.70 Å³ per atom.", "Band gap (B3LYP): 3.11 eV, indirect, from Γ to X. The least direct gap is 3.86 eV, at X. Spin–orbit coupling, which is left out, may narrow this gap. In our tests on 257 tellurides, pooled over methods from PBE and r²SCAN to hybrids and G₀W₀, it took 0.2 eV off the gap in the median, and up to 0.6. On this structure r²SCAN's gap is 2.26 eV, and its least direct gap is 2.97 eV."]}, "run_times": {"this_calculation": ["r²SCAN single point, 3 runs (2 atoms): from 1 s (4×4×4 k-mesh) to 3 s (5×5×5 k-mesh, spin-polarised) on 4 vCPUs, summing to 6 s.", "r²SCAN relaxation, 2 runs (2 atoms): 4 s (5×5×5 k-mesh, 4 steps) and 5 s (8×8×8 k-mesh, 3 steps) on 4 vCPUs.", "B3LYP relaxation (2 atoms, 4×4×4 k-mesh, 4 steps): 14 s on 16 vCPUs (AMD EPYC).", "r²SCAN single point with band energies, 3 runs (2 atoms, 5×5×5 k-mesh): from 1 s (bands at 6 k-points) to 3 s (bands at 47 k-points) on 4 vCPUs (Intel Xeon), summing to 6 s.", "B3LYP single point with band energies (2 atoms, 5×5×5 k-mesh, bands at 1 k-point): 4 s on 16 vCPUs (AMD EPYC).", "Together these used 6.2 vCPU-minutes."]}}